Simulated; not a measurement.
{"formula": "In2Sn5Bi2", "space_group": "C2/m", "property": "band gap", "method": {"name": "HSE06, without phonons or spin–orbit coupling, but for the values that name the coupling", "program": "dft", "known_error": "In our tests HSE06 closed several narrow gaps, of up to 0.3 eV, and an optical one of 0.75 eV. A zero can also be false where the real crystal has a lower symmetry."}, "caution": "The crystal's structure or ground state is in some doubt; see the notes after the results.", "values": {"band_gap_eV": 0.0, "band_gap_with_spin_orbit_eV": 0.0}, "structure": {"cell": {"a": 13.225, "b": 5.28, "c": 7.495, "beta": 105.62}, "sites": [["In", "4i", 0.2083, 0, 0.3261], ["Sn", "2a", 0, 0, 0], ["Sn", "4i", 0.1062, 0, 0.6535], ["Sn", "4i", 0.4296, 0, 0.6477], ["Bi", "4i", 0.3526, 0, 0.0512]], "relaxed_in": "r²SCAN+rVV10", "starting_structure": "a calculated one from the Alexandria database"}, "ground_state": {"method": "r²SCAN+rVV10", "program": "dft", "energy_above_hull_meV_per_atom": 162, "band_gap_eV": 0.0, "band_gap_with_spin_orbit_eV": 0.0, "magnetic_order": "none"}, "notes_on_the_results": {"notes": ["When HSE06 is made self-consistent with spin–orbit coupling, there is still no gap.", "The remaining notes are on the crystal's structure and ground state.", "Started from a learned potential's guess instead, DFT relaxes the crystal into another form, with space group C2/m and 28.87 Å³ per atom, which is 31 meV per atom lower, and which the energy above the hull doesn't count."]}, "run_times": {"this_property": ["HSE06 single point with band energies (9 atoms, 75 k-points, bands at 10 k-points): 4.8 min on 16 vCPUs (AMD EPYC).", "r²SCAN+SOC single point with band energies (9 atoms, 120 k-points, with a search for the band edges over many further k-points): 48 s on 16 vCPUs (AMD EPYC).", "HSE06+SOC single point with band energies (9 atoms, 75 k-points, bands at 3 k-points): 13 min on 32 vCPUs (AMD EPYC).", "r²SCAN single point (9 atoms, 36 k-points): 9 s on 4 vCPUs (AMD EPYC).", "r²SCAN single point (9 atoms, 392 k-points): 15 s on 16 vCPUs (AMD EPYC).", "r²SCAN single point with band energies (9 atoms, 192 k-points, bands at 282 k-points): 23 s on 16 vCPUs (AMD EPYC).", "Together these used 8.4 vCPU-hours."]}}